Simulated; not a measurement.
{"series": "Selective deposition: a molecule's loss from a layer of SiMe₂(C₂H₄CF₃)(NMe₂) [(dimethylamino)dimethyl(3,3,3-trifluoropropyl)silane] on each surface, by heat", "what_changes": "the surface", "about": "These values are gathered from the members' own records, and the series may have further members that aren't given here. A pair of members is compared in the methods that have both. The methods disagree on it if two put it in opposite orders, each by more than any stated margin, and it's otherwise too close to tell if one is within that margin. Signs are counted likewise. A percentage is null where the mean size is within the margin. Agreement between methods doesn't show that they're right.", "quantities": [{"quantity": "the energy of the fastest reaction's top, from the reactants, in eV", "methods_and_checks": ["Each member is the first loss from one small, full layer, of a molecule from its better-held half (or of the nearest pairs, for a disulfide). A molecule's going back as it came is left out of the losses by heat. Which sorts were searched depends on what lies near those molecules, such as a proton of the face's, so a difference between members may be their packings' doing. A lower path, or another reaction altogether, may exist. Plane-wave PAW DFT on slabs in the DFT code. Learned potentials proposed the structures, r²SCAN+rVV10 converged them, and any other method is a single point on those. Energies have no zero-point terms. The fastest of the searched reactions is taken for each member, by transition-state theory at 250 °C and 10 Pa, so its sort can change along the series. No rate can exceed the gas's collisions with a site. A star marks what is bound to the surface, and an amorphous face is one small patch, whose sites may not be typical. A product can fall back until its by-product leaves, or until a further step uses it up, which is assumed to take a second. An H atom that splits off an arriving molecule on a metal is assumed not to return. This method's transition states missed our check against measurements: r²SCAN+rVV10 put 18 of 19, mostly of small molecules on silicon and metals, lower against the gas than experiments do, and was off by 0.38 eV on average (76% of their mean size, or 3.7 decades in a rate at 250 °C), and rev-vdW-DF2 by 0.30 eV (59%). A second check judged r²SCAN+rVV10's mean errors by pass marks that we fixed beforehand. Its measurements are mostly of small molecules, and its desorptions mostly of weakly bound ones, near 200 K. The 55 free-energy barriers to desorption from metals were 22% off, mostly too high, which passes, but is no better than guessing one value for all (rev-vdW-DF2 was 30% off, mostly too low, and misses). Without Au and Ag r²SCAN+rVV10's error is 32%, which would miss. The 31 on bare oxides and graphite were 18% off, which passes (rev-vdW-DF2 was 29% off, and misses). The 20 prefactors of desorption were 1.5 decades off, mostly too high, which only just passes, but is no better than guessing one value for all. The 16 free-energy barriers to a first reaction on metals were 26% off, mostly too low, which misses (rev-vdW-DF2 was 26% off, mostly too low, and misses). The 14 free-energy barriers to a layer's decomposition on metals were 51% off, mostly too high, which misses, and is no better than guessing one value for all (rev-vdW-DF2 was 50% off, and misses). The worst was four times too high, in a perfect layer that left its fragments no free site, and 3 more layers gave no value. The 10 chances that a precursor reacts at a collision were 4.2 decades off, too high in 8, which misses, and is no better than guessing one value for all (rev-vdW-DF2 was 4.0 decades off, too high in 8, and misses). About half of those references are our estimates from the dose that saturates a face, whereas the calculation is for its best site. The 12 chances that H₂ or CH₄ reacts at a collision with a metal were 1.6 decades off, too high in 12, which passes (rev-vdW-DF2 was 1.0 decades off, too high in 10, and passes). The 43 full layers' densities were 27% off, which misses. On metals the outcome was right for 42 of 43 molecules that react on heating, and 18 of 27 that leave whole, which misses. Another 5 of its slowest cases hadn't ended. No rate was checked for a precursor of Mo, Ru or Hf, on a native oxide, or for any precursor on a layer. These are calculated steps on ideal slabs, and no forecast of whether or where a film grows, even where the methods agree. A rule that we built on such steps called 22 of 50 published cases of selective deposition rightly (44%), where always saying “no selectivity” gets 25."], "members": [{"member": "amorphous Al₂O₃ with 7.2 OH per nm²", "note": "C₅H₁₀F₃OSi* + H* → C₅H₁₁F₃OSi. In r²SCAN+rVV10 its products lie 1.27 eV above that top, which can matter more to its rate.", "r²SCAN+rVV10": 1.31, "rev-vdW-DF2": 1.22, "optB88-vdW": 1.29, "HSE06-D3(BJ)": 1.31, "ωB97M-V": 1.4}, {"member": "amorphous HfO₂ with 6.7 OH per nm²", "note": "C₅H₁₀F₃OSi* + H* → C₅H₁₁F₃OSi. In r²SCAN+rVV10 its products lie 1.62 eV above that top, which can matter more to its rate.", "r²SCAN+rVV10": 0.81, "rev-vdW-DF2": 0.7, "optB88-vdW": 0.76, "HSE06-D3(BJ)": 0.78, "ωB97M-V": 0.93}, {"member": "amorphous SiO₂ with 4.1 OH per nm²", "note": "C₅H₁₀F₃OSi* + H* → C₅H₁₁F₃OSi. The path rises to its products with no saddle."}, {"member": "bare Mo(110)", "note": "C₇H₁₅F₃NSi* → CH₂* + C₆H₁₃F₃NSi*. Its cell is the wider one. In C₇H₁₅F₃NSi* → CH₂* + C₆H₁₃F₃NSi* nothing was followed to the gas. Its products lie where the path ended, which may be far above their lowest places. So the molecule may decompose nearly as fast as it crosses that top. Only the scission of one of each molecule's Si–C bonds was searched. Its other bonds may part far sooner.", "r²SCAN+rVV10": 0.33, "rev-vdW-DF2": 0.31, "optB88-vdW": 0.4}, {"member": "bare Ru(0001)", "note": "C₇H₁₅F₃NSi* → CH₂* + C₆H₁₃F₃NSi*. Its cell is the wider one. In C₇H₁₅F₃NSi* → CH₂* + C₆H₁₃F₃NSi* nothing was followed to the gas. Its products lie where the path ended, which may be far above their lowest places. So the molecule may decompose nearly as fast as it crosses that top. Only the scission of one of each molecule's Si–C bonds was searched. Its other bonds may part far sooner.", "rev-vdW-DF2": 0.18, "optB88-vdW": 0.23}, {"member": "bare W(110)", "note": "C₆H₁₃F₃NSi* → CH₃* + C₅H₁₀F₃NSi*. Its cell is the wider one. In C₆H₁₃F₃NSi* → CH₃* + C₅H₁₀F₃NSi* nothing was followed to the gas. Its products lie where the path ended, which may be far above their lowest places. So the molecule may decompose nearly as fast as it crosses that top. Only the scission of one of each molecule's Si–C bonds was searched. Its other bonds may part far sooner.", "r²SCAN+rVV10": 0.93, "rev-vdW-DF2": 0.88, "optB88-vdW": 0.89}]}, {"quantity": "the fastest reaction's effective free-energy barrier G at 250 °C, in eV, such that its rate for a site is (kT/h) exp(−G/kT)", "methods_and_checks": ["Each member is the first loss from one small, full layer, of a molecule from its better-held half (or of the nearest pairs, for a disulfide). A molecule's going back as it came is left out of the losses by heat. Which sorts were searched depends on what lies near those molecules, such as a proton of the face's, so a difference between members may be their packings' doing. A lower path, or another reaction altogether, may exist. Plane-wave PAW DFT on slabs in the DFT code. Learned potentials proposed the structures, r²SCAN+rVV10 converged them, and any other method is a single point on those. Energies have no zero-point terms. The fastest of the searched reactions is taken for each member, by transition-state theory at 250 °C and 10 Pa, so its sort can change along the series. No rate can exceed the gas's collisions with a site. A star marks what is bound to the surface, and an amorphous face is one small patch, whose sites may not be typical. A product can fall back until its by-product leaves, or until a further step uses it up, which is assumed to take a second. An H atom that splits off an arriving molecule on a metal is assumed not to return. This method's transition states missed our check against measurements: r²SCAN+rVV10 put 18 of 19, mostly of small molecules on silicon and metals, lower against the gas than experiments do, and was off by 0.38 eV on average (76% of their mean size, or 3.7 decades in a rate at 250 °C), and rev-vdW-DF2 by 0.30 eV (59%). A second check judged r²SCAN+rVV10's mean errors by pass marks that we fixed beforehand. Its measurements are mostly of small molecules, and its desorptions mostly of weakly bound ones, near 200 K. The 55 free-energy barriers to desorption from metals were 22% off, mostly too high, which passes, but is no better than guessing one value for all (rev-vdW-DF2 was 30% off, mostly too low, and misses). Without Au and Ag r²SCAN+rVV10's error is 32%, which would miss. The 31 on bare oxides and graphite were 18% off, which passes (rev-vdW-DF2 was 29% off, and misses). The 20 prefactors of desorption were 1.5 decades off, mostly too high, which only just passes, but is no better than guessing one value for all. The 16 free-energy barriers to a first reaction on metals were 26% off, mostly too low, which misses (rev-vdW-DF2 was 26% off, mostly too low, and misses). The 14 free-energy barriers to a layer's decomposition on metals were 51% off, mostly too high, which misses, and is no better than guessing one value for all (rev-vdW-DF2 was 50% off, and misses). The worst was four times too high, in a perfect layer that left its fragments no free site, and 3 more layers gave no value. The 10 chances that a precursor reacts at a collision were 4.2 decades off, too high in 8, which misses, and is no better than guessing one value for all (rev-vdW-DF2 was 4.0 decades off, too high in 8, and misses). About half of those references are our estimates from the dose that saturates a face, whereas the calculation is for its best site. The 12 chances that H₂ or CH₄ reacts at a collision with a metal were 1.6 decades off, too high in 12, which passes (rev-vdW-DF2 was 1.0 decades off, too high in 10, and passes). The 43 full layers' densities were 27% off, which misses. On metals the outcome was right for 42 of 43 molecules that react on heating, and 18 of 27 that leave whole, which misses. Another 5 of its slowest cases hadn't ended. No rate was checked for a precursor of Mo, Ru or Hf, on a native oxide, or for any precursor on a layer. These are calculated steps on ideal slabs, and no forecast of whether or where a film grows, even where the methods agree. A rule that we built on such steps called 22 of 50 published cases of selective deposition rightly (44%), where always saying “no selectivity” gets 25."], "members": [{"member": "amorphous Al₂O₃ with 7.2 OH per nm²", "note": "C₅H₁₀F₃OSi* + H* → C₅H₁₁F₃OSi. In r²SCAN+rVV10 its products lie 1.27 eV above that top, which can matter more to its rate. In r²SCAN+rVV10 that rate is 10^-4.5 s⁻¹.", "r²SCAN+rVV10": 1.82, "rev-vdW-DF2": 1.69, "optB88-vdW": 2.06, "HSE06-D3(BJ)": 1.74, "ωB97M-V": 1.88}, {"member": "amorphous HfO₂ with 6.7 OH per nm²", "note": "C₅H₁₀F₃OSi* + H* → C₅H₁₁F₃OSi. In r²SCAN+rVV10 its products lie 1.62 eV above that top, which can matter more to its rate. In r²SCAN+rVV10 that rate is 10^-3.1 s⁻¹.", "r²SCAN+rVV10": 1.68, "rev-vdW-DF2": 1.26, "optB88-vdW": 1.67, "HSE06-D3(BJ)": 1.57, "ωB97M-V": 1.81}, {"member": "amorphous SiO₂ with 4.1 OH per nm²", "note": "C₅H₁₀F₃OSi* + H* → C₅H₁₁F₃OSi. The path rises to its products with no saddle. In r²SCAN+rVV10 that rate is 10^-8.3 s⁻¹.", "r²SCAN+rVV10": 2.21, "rev-vdW-DF2": 1.9, "optB88-vdW": 2.39, "HSE06-D3(BJ)": 2.13, "ωB97M-V": 2.27}, {"member": "bare Mo(110)", "note": "C₇H₁₅F₃NSi* → CH₂* + C₆H₁₃F₃NSi*. No value is given, since a reaction is crossed far faster than any lasts, so that the rate would rest on what happens next. Its cell is the wider one. In C₇H₁₅F₃NSi* → CH₂* + C₆H₁₃F₃NSi* nothing was followed to the gas. Its products lie where the path ended, which may be far above their lowest places. So the molecule may decompose nearly as fast as it crosses that top. Only the scission of one of each molecule's Si–C bonds was searched. Its other bonds may part far sooner."}, {"member": "bare Ru(0001)", "note": "C₇H₁₅F₃NSi* → CH₂* + C₆H₁₃F₃NSi*. No value is given, since a reaction is crossed far faster than any lasts, so that the rate would rest on what happens next. Its cell is the wider one. In C₇H₁₅F₃NSi* → CH₂* + C₆H₁₃F₃NSi* nothing was followed to the gas. Its products lie where the path ended, which may be far above their lowest places. So the molecule may decompose nearly as fast as it crosses that top. Only the scission of one of each molecule's Si–C bonds was searched. Its other bonds may part far sooner."}, {"member": "bare W(110)", "note": "C₆H₁₃F₃NSi* → CH₃* + C₅H₁₀F₃NSi*. No value is given, since a reaction is crossed far faster than any lasts, so that the rate would rest on what happens next. Its cell is the wider one. In C₆H₁₃F₃NSi* → CH₃* + C₅H₁₀F₃NSi* nothing was followed to the gas. Its products lie where the path ended, which may be far above their lowest places. So the molecule may decompose nearly as fast as it crosses that top. Only the scission of one of each molecule's Si–C bonds was searched. Its other bonds may part far sooner."}], "agreement": {"margin": 0.05, "all methods": {"on_each_member's_sign": {"agree": 3, "disagree": 0}, "on_each_pair's_order": {"agree": 3, "disagree": 0}}, "rev-vdW-DF2 against r²SCAN+rVV10": {"on_each_member's_sign": {"agree": 3, "disagree": 0}, "on_each_pair's_order": {"agree": 3, "disagree": 0}, "mean_difference": -0.287, "mean_absolute_difference_as_percent_of_the_mean_size": 15.1, "mean_absolute_difference_in_changes_between_members_as_percent_of_their_mean_size": 54.7}, "optB88-vdW against r²SCAN+rVV10": {"on_each_member's_sign": {"agree": 3, "disagree": 0}, "on_each_pair's_order": {"agree": 3, "disagree": 0}, "mean_difference": 0.137, "mean_absolute_difference_as_percent_of_the_mean_size": 7.5, "mean_absolute_difference_in_changes_between_members_as_percent_of_their_mean_size": 47.2}, "HSE06-D3(BJ) against r²SCAN+rVV10": {"on_each_member's_sign": {"agree": 3, "disagree": 0}, "on_each_pair's_order": {"agree": 3, "disagree": 0}, "mean_difference": -0.09, "mean_absolute_difference_as_percent_of_the_mean_size": 4.7, "mean_absolute_difference_in_changes_between_members_as_percent_of_their_mean_size": 5.7}, "ωB97M-V against r²SCAN+rVV10": {"on_each_member's_sign": {"agree": 3, "disagree": 0}, "on_each_pair's_order": {"agree": 3, "disagree": 0}, "mean_difference": 0.0833, "mean_absolute_difference_as_percent_of_the_mean_size": 4.4, "mean_absolute_difference_in_changes_between_members_as_percent_of_their_mean_size": 13.2}}}]}